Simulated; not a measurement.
{"formula": "Ca2CdAsP", "space_group": "Cmc2_1", "property": "band gap", "method": {"name": "HSE06, without phonons or spin–orbit coupling, but for the values that name the coupling", "program": "dft", "known_error": "In our tests on 150 semiconductors to which it gave 1 to 4 eV, HSE06 missed the measured gap by 0.3 eV on average, and was up to about 1 eV too narrow in ionic ones."}, "structure": {"cell": {"a": 4.227, "b": 16.02, "c": 7.188}, "sites": [["Ca", "4a", 0, 0.0369, 0], ["Ca", "4a", 0, 0.2047, 0.3569], ["Cd", "4a", 0, 0.4009, 0.1644], ["As", "4a", 0, 0.4342, 0.7902], ["P", "4a", 0, 0.1797, 0.763]], "relaxed_in": "r²SCAN+rVV10", "starting_structure": "a calculated one, made by putting other elements into a structure from the Materials Project or the Crystallography Open Database and relaxing it with the learned potential PET-OMat"}, "values": {"band_gap_eV": 1.85, "gap_type": "direct", "valence_top_at": "Γ", "conduction_bottom_at": "Γ", "least_direct_gap_eV": 1.85, "band_gap_with_spin_orbit_eV": 1.83}, "ground_state": {"method": "r²SCAN+rVV10", "program": "dft", "energy_above_hull_meV_per_atom": 0, "band_gap_eV": 1.55, "magnetic_order": "none"}, "notes_on_the_results": {"notes": ["The gap with spin–orbit coupling is HSE06's, less the 0.02 eV that the coupling takes from the gap in r²SCAN on this structure."]}, "run_times": {"this_property": ["HSE06 single point with band energies (10 atoms, 48 k-points, bands at 2 k-points): 16 s on 16 vCPUs (AMD EPYC).", "r²SCAN single point, 2 runs (10 atoms): 11 s (48 k-points) and 30 s (162 k-points) on 4 vCPUs (Intel Xeon).", "r²SCAN single point with band energies, 2 runs (10 atoms, 48 k-points): 17 s (bands at 8 k-points) and 36 s (bands at 66 k-points) on 4 vCPUs (Intel Xeon).", "r²SCAN+SOC single point with band energies (10 atoms, 48 k-points, with a search for the band edges over many further k-points): 47 s on 16 vCPUs (Intel Xeon).", "Together these used 23 vCPU-minutes.", "Of these, the runs added for a study of the band edges with spin–orbit coupling (methods run: r²SCAN, r²SCAN+SOC) used 19 vCPU-minutes.", "A calculation may also rest on runs that weren't added for it."]}}